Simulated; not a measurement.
{"formula": "MgCo4O8", "space_group": "C2/m", "property": "a calculation that gave no result", "of": {"calculation": "magnetocrystalline anisotropy", "settings": {"functional": "r2SCAN", "self-consistent": false}}, "method": {"name": "magnetocrystalline anisotropy, for the crystal as relaxed in r²SCAN+U (U = 2.3 eV on Co)", "program": "dft"}, "notes": ["The remaining notes are on the crystal's structure and ground state.", "In our tests on oxides, the gap in r²SCAN with a U missed measured ones by 0.5 eV on average, and was about as often too wide as too narrow.", "r²SCAN+U can choose the wrong magnetic order, or give one to a crystal that really has none.", "With a U, an order of the d orbitals can distort a crystal far more than it really does."], "structure": {"cell": {"a": 9.672, "b": 5.593, "c": 5.794, "beta": 123.2}, "sites": [["Mg", "2a", 0, 0, 0], ["Co", "2c", 0, 0, 0.5], ["Co", "2d", 0, 0.5, 0.5], ["Co", "4f", 0.25, 0.25, 0.5], ["O", "4i", 0.2331, 0, 0.6928], ["O", "4i", 0.2616, 0, 0.2931], ["O", "8j", 0.0201, 0.2455, 0.295]], "relaxed_in": "r²SCAN+U (U = 2.3 eV on Co)", "starting_structure": "a calculated one from the Alexandria database"}, "ground_state": {"method": "r²SCAN+U", "program": "dft", "energy_above_hull_meV_per_atom": 97, "magnetic_order": "antiferromagnetic"}, "notes_on_the_results": {"notes": ["The anisotropy is not settled, since the spins' response to spin–orbit coupling comes out unstable. An unstable response may be the method's fault, or the calculated collinear order may be no minimum.", "The remaining notes are on the crystal's structure and ground state.", "The crystal's structure is within 0.1 Å of space group R-3m.", "The crystal's relaxation began in space group R-3m with 13 atoms in the primitive cell, and didn't keep that symmetry."]}, "run_times": {"this_calculation": ["r²SCAN single point with force-theorem magnetic anisotropy, stopped by an error, 3 runs (26 atoms, 32 k-points, spin-polarised): 76 s to 1.8 min each on 16 vCPUs (AMD EPYC), summing to 4.4 min."]}}